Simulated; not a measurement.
{"formula": "MgSc2S4", "space_group": "Fd-3m", "property": "lattice thermal conductivity", "of": {"temperature_K": 600}, "method": {"name": "the phonons' Boltzmann equation with three-phonon, four-phonon and isotope scattering, and wave-like tunnelling between branches, on forces from r²SCAN", "program": "The DFT code, phono3py 4.13 and FourPhonon 1.3, with our own scripts for the force constants", "known_error": "In our test of r²SCAN near 300 K on 44 crystals that are bonded in three dimensions, it lay typically 13% above single crystals' measured values and 50% above polycrystals', and one in ten was off by a factor of 2."}, "notes": ["The conductivity is a mean over directions, for the perfect lattice as it is at 0 K, whether or not that survives to this temperature.", "The force constants were fitted to the forces in 44 randomly displaced supercells, with Born charges found by perturbation theory with r²SCAN.", "The strongest bonds set the cubic forces' share, which says little of a loosely held atom.", "The carriers' medians are weighted by the heat that each mode carries, and that of the free path needn't be the product of the other two. These medians follow whichever modes still carry the heat, so more scattering can raise them.", "Branches are counted from the lowest at each wavevector.", "The phonons' mesh has 729 wavevectors, and a listed mode's share of the heat is that of all its equivalent wavevectors together. The modes nearest Γ also stand for the longer waves that the mesh misses, so their shares, and those of the lowest frequencies, depend on the mesh.", "Tunnelling between branches is in the conductivity, and is left out of the shares of the heat and of the medians.", "The grains' walls are taken to scatter every phonon.", "Wavevectors q are in the reciprocal axes of the conventional cell.", "The remaining notes are on the crystal's structure and ground state.", "The gap in r²SCAN is typically 20 to 30% too narrow, by our tests."], "values": {"conductivity_W_per_m_K": 4.9, "isotopically_pure_conductivity_W_per_m_K": 4.9, "conductivity_in_100_nm_grains_W_per_m_K": 3.2, "frequency_below_which_heat_is_carried_in_100_nm_grains_cm-1": {"50%": 71, "90%": 230}, "percent_of_heat_by_the_lowest_three_branches_in_100_nm_grains": 69, "lattice_thermal_diffusivity_mm2_per_s": 2.6, "isochoric_heat_capacity_MJ_per_m3_K": 1.86, "heat_carriers": {"median_free_path_nm": 56, "median_speed_km_per_s": 3.2, "median_lifetime_ps": 12, "percent_of_heat_capacity_that_carries_half_the_heat": 0.76}, "frequency_below_which_heat_is_carried_cm-1": {"50%": 56, "90%": 164}, "percent_of_heat_by_frequency_cm-1": {"0 to 25": 8, "25 to 50": 35, "50 to 75": 28, "75 to 100": 9, "100 to 125": 4, "125 to 150": 4, "150 to 175": 3, "175 to 200": 1, "200 to 225": 1, "225 to 250": 2, "over 250": 5}, "percent_of_heat_by_branch": {"1": 23, "2": 34, "3": 23, "4": 0, "5": 1, "6": 4, "7 to 42": 15}, "modes_that_carry_the_most_heat": [{"branch": 3, "at": "q = (1/9, 1/9, 1/9)", "equivalent_wavevectors": 8, "frequency_cm-1": 42, "speed_km_per_s": 6.9, "lifetime_ps": 31, "percent_of_heat": 8.9}, {"branch": 3, "at": "q = (1/3, 1/9, 1/9)", "equivalent_wavevectors": 24, "frequency_cm-1": 74, "speed_km_per_s": 6.0, "lifetime_ps": 9.5, "percent_of_heat": 4.4}, {"branch": 2, "at": "q = (1/9, 1/9, 1/9)", "equivalent_wavevectors": 8, "frequency_cm-1": 18, "speed_km_per_s": 3.0, "lifetime_ps": 73, "percent_of_heat": 4.0}, {"branch": 1, "at": "q = (1/9, 1/9, 1/9)", "equivalent_wavevectors": 8, "frequency_cm-1": 18, "speed_km_per_s": 3.0, "lifetime_ps": 73, "percent_of_heat": 4.0}, {"branch": 1, "at": "q = (2/9, 0, 0)", "equivalent_wavevectors": 6, "frequency_cm-1": 26, "speed_km_per_s": 3.7, "lifetime_ps": 65, "percent_of_heat": 3.8}, {"branch": 2, "at": "q = (2/9, 0, 0)", "equivalent_wavevectors": 6, "frequency_cm-1": 26, "speed_km_per_s": 3.7, "lifetime_ps": 65, "percent_of_heat": 3.8}, {"branch": 2, "at": "q = (1/3, 1/9, 1/9)", "equivalent_wavevectors": 24, "frequency_cm-1": 40, "speed_km_per_s": 3.3, "lifetime_ps": 26, "percent_of_heat": 3.7}, {"branch": 2, "at": "q = (2/9, 2/9, 0)", "equivalent_wavevectors": 12, "frequency_cm-1": 37, "speed_km_per_s": 3.7, "lifetime_ps": 35, "percent_of_heat": 3.5}], "heat_capacity_weighted_anharmonic_linewidth_percent_of_frequency": 2.6, "cubic_forces_at_classical_thermal_displacements_percent_of_harmonic": 26, "four_phonon_percent_of_heat_carrying_phonons_scattering": 11, "tunnelling_percent_of_conductivity": 10}, "structure": {"origin_choice": 2, "cell": {"a": 10.663}, "sites": [["Mg", "8a", 0.125, 0.125, 0.125], ["Sc", "16d", 0.5, 0.5, 0.5], ["S", "32e", 0.2577, 0.2577, 0.2577]], "relaxed_in": "r²SCAN", "starting_structure": "a measured one from the Crystallography Open Database"}, "ground_state": {"method": "r²SCAN", "program": "dft", "energy_above_hull_meV_per_atom": 0, "magnetic_order": "none"}, "notes_on_the_results": {"notes": ["The conductivity would be 13% higher without four-phonon scattering, and unchanged in the relaxation-time approximation.", "Our own correction for the longest sound waves, which phono3py's mesh samples poorly, gives 13% of the conductivity.", "Tunnelling isn't calculated again for the mean values without four-phonon scattering, with one isotope of each element and in grains, but is held at 0.49 W/(m K).", "By the fitted force constants, the lowest optical mode at Γ is 97 cm⁻¹, with 60% of its kinetic energy on Sc and 40% on S; and the lowest mode of the waves that double the cell, at L, is 63 cm⁻¹, moving the atoms mostly across the wavevector, with 51% of its kinetic energy on S and 44% on Sc.", "A separate calculation of its harmonic spectrum, by frozen waves, found no imaginary mode at its own wavevectors."]}, "run_times": {"this_property": ["Drawing of randomly displaced supercells: 1 s on 4 vCPUs (AMD EPYC).", "r²SCAN single point, 48 runs: from 8 s (42 atoms, 12 k-points) to 27 s (70 atoms, 12 k-points) on 16 vCPUs (AMD EPYC), summing to 13 min.", "r²SCAN DFPT permittivity and Born charges with their ground state (14 atoms, 4×4×4 k-mesh, further k-points of its own for the field's response): 14 s on 16 vCPUs (AMD EPYC).", "phono3py and FourPhonon, phonon Boltzmann transport with three-phonon scattering and randomly sampled four-phonon processes, after a fit of force constants to given forces (14 atoms, 729 three-phonon q-points): 98 s on 16 vCPUs (AMD EPYC).", "Together these used 4.0 vCPU-hours."]}}